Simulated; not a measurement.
{"formula": "Pu2O3", "space_group": "P-3m1", "property": "magnetic ground state among collinear orders", "method": {"name": "r²SCAN+U (U = 1 eV on Pu)", "program": "dft", "known_error": "Our tests don't give its error for the magnetic order of a compound of Np or Pu, and it can choose the wrong order, or give one to a crystal that really has none."}, "notes": ["The moments are spins alone, and a site's is that within a sphere whose radius is about 0.4 of its atom's shortest bond.", "A label such as O1 counts that element's sites, in the structure's order.", "The values with spin–orbit coupling rest on a further run, with no atom moved and the spins started along c. All the others leave it out. A small change in an actinide's spin doesn't show that the coupling matters little.", "A real form can lie above another if it is made at high pressure or temperature. DFT can also misrank two forms, as r²SCAN puts rutile above anatase, and hcp Co above bcc.", "The moments on plutonium are the spins alone, without the orbital moment, which opposes the spin and is usually as large or larger. The real moments on plutonium, and their order, may be quite different, or they may vanish. With five 5f electrons plutonium's real moment is about 1 μB at most, and with six it is zero, so a larger spin here doesn't mean a larger real moment.", "With spin–orbit coupling a gap in r²SCAN+U is usually too narrow, so it needn't be nearer the real one than the gap without."], "caution": "Some of these results are doubtful; see the notes after them.", "values": {"magnetic_order": "antiferromagnetic", "kind_of_order_is_decided_in_this_method": true, "net_moment_μB_per_formula_unit": 0.0, "site_moments_μB": {"Pu": [4.33, -4.33], "O1": [0.05, -0.05]}, "with_spin_orbit": {"sizes_of_spin_moments_μB": {"Pu": 4.16}}, "without_it_on_the_same_k_points": {"sizes_of_spin_moments_μB": {"Pu": 4.33}}, "list_of_orders": [{"order": "the ground state's order (spins opposed in none of the Pu–Pu pairs at 3.62 Å, all at 3.78 Å and none at 5.28 Å)", "energy_meV_per_magnetic_atom": -4.7}, {"order": "parallel spins", "energy_meV_per_magnetic_atom": 0}, {"order": "spins opposed in 1/3 of the Pu–Pu pairs at 3.62 Å, 2/3 at 3.78 Å and all at 5.28 Å", "energy_meV_per_magnetic_atom": 4.2}, {"order": "spins opposed in 1/3 of the Pu–Pu pairs at 3.62 Å, 1/3 at 3.78 Å and all at 5.28 Å", "energy_meV_per_magnetic_atom": 4.4}]}, "structure": {"cell": {"a": 3.84, "c": 5.921}, "sites": [["Pu", "2d", "1/3", "2/3", 0.2419], ["O", "1a", 0, 0, 0], ["O", "2d", "1/3", "2/3", 0.6452]], "relaxed_in": "r²SCAN+U (U = 1 eV on Pu)", "starting_structure": "a measured one from the Crystallography Open Database"}, "measured": ["The measured magnetic order is antiferromagnetic, at low temperature (quoted by Le et al., arXiv:1011.2160, 2010).", "The measured ordered moment of its Pu atoms is 0.6 μB, below 19 K, by neutron diffraction, on a polycrystal (Wulff and Lander, The Journal of Chemical Physics, 1988). In Pu the orbital moment opposes the spin and is often the larger, so the measured moment can't be compared with a calculated spin, and any nearness of the two is chance.", "A real order can be non-collinear, or repeat over a longer distance than any of the few arrangements that are calculated.", "An ordered moment that is measured by neutrons includes the orbital part, and in an antiferromagnet is lowered by zero-point fluctuations of the spins, while a calculated one is the spin within a sphere."], "ground_state": {"method": "r²SCAN+U", "program": "dft", "energy_above_hull_meV_per_atom": 45}, "notes_on_the_results": {"notes": ["By their coarse meshes of k-points, the list's energies can be several meV off.", "The crystal lies 45 meV per atom above another structure of this formula, one from the Materials Project in space group Ia-3.", "Spins are parallel out to 3.62 Å, and opposed in all of the Pu–Pu pairs at 3.78 Å and in none at 3.84 Å. The spins form (001) layers 2.9 to 3.1 Å apart, two up and two down. The pairs that O bridges at over 140° are Pu–O–Pu at 5.28 Å (180°), all parallel.", "This is the lowest state found from nine collinear starts. The list's distances and energies, per Pu, are from rougher runs with fewer k-points, on the structure relaxed from parallel spins. With the two compared states relaxed and with the full k-points, this state lies 4.7 meV per Pu below parallel spins. The list leaves out further states, from +9.5 up.", "An order of the f orbitals shifts atoms by up to 0.04 Å, which is averaged out in the structure that is given. Before that averaging, Pu has 7 O at 2.29 to 2.69 Å.", "The electrons with a U may settle in several states, and this is the lowest that a search found in this cell. The orbitals with a U have less symmetry than the starting structure, and the atoms were free to follow."]}}